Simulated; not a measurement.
{"formula": "V3O4F2", "space_group": "Pmn2_1", "property": "piezoelectric response", "method": {"name": "PBEsol+U (U = 2.4 eV on V), from the Berry phases and stresses of strained cells, the Born charges and the vibrations at Γ, at 0 K, in its magnetic order", "program": "dft", "known_error": "In our tests of r²SCAN on three crystals like wurtzite, d₃₃ was 2 to 20% from the measured one, and a soft crystal's coefficients, or those whose electrons' and atoms' parts largely cancel, can be much further off; none of those tests was on a magnet or was in PBEsol+U."}, "notes": ["The coefficients are the independent ones of one domain, in Voigt's notation, with x along a and y in the plane of a and b. e is for a held strain, and d for a free crystal. Both change sign in the inverted crystal.", "The remaining notes are on the crystal's structure and ground state.", "In our tests on oxides, the gap in r²SCAN with a U missed measured ones by 0.5 eV on average, and was about as often too wide as too narrow.", "r²SCAN+U can choose the wrong magnetic order, or give one to a crystal that really has none."], "values": {"largest_longitudinal_e_C_per_m2": 0.12, "largest_longitudinal_d_pC_per_N": 1.4, "largest_shear_d_pC_per_N": 3.1, "size_of_hydrostatic_d_pC_per_N": 0.3, "largest_longitudinal_g_mV_m_per_N": 6.0, "largest_thickness_coupling_k2_percent": 0.0, "largest_shear_thickness_coupling_k2_percent": 0.4, "largest_clamped_film_e31f_C_per_m2": 0.35, "largest_harvesting_figure_GPa": 0.5, "e_C_per_m2": {"e15": -0.26, "e24": -0.12, "e31": 0.29, "e32": 0.05, "e33": -0.1}, "d_pC_per_N": {"d15": -3.1, "d24": -0.7, "d31": 1.2, "d32": 0.5, "d33": -1.4}, "elastic_constants_GPa": {"C11": 336, "C12": 138, "C13": 131, "C22": 246, "C23": 166, "C33": 235, "C44": 163, "C55": 85.1, "C66": 81.8}}, "structure": {"cell": {"a": 3.017, "b": 4.606, "c": 13.656}, "sites": [["V", "2a", 0, 0.1911, 0], ["V", "2a", 0, 0.2548, 0.3271], ["V", "2a", 0, 0.3034, 0.6513], ["O", "2a", 0, 0.5235, 0.0913], ["O", "2a", 0, 0.5521, 0.7566], ["O", "2a", 0, 0.9292, 0.8926], ["O", "2a", 0, 0.9911, 0.5653], ["F", "2a", 0, 0.5828, 0.4273], ["F", "2a", 0, 0.9253, 0.2254]], "relaxed_in": "r²SCAN+U (U = 1 eV on V)", "starting_structure": "a calculated one from the Materials Project"}, "ground_state": {"method": "r²SCAN+U", "program": "dft", "energy_above_hull_meV_per_atom": 16, "magnetic_order": "ferromagnetic"}, "notes_on_the_results": {"notes": ["In r²SCAN+U the gap is under 0.3 eV, so the crystal was relaxed again in PBEsol+U, with a U of 2.4 eV on V. These results are for that crystal, and the structure that is given is the one from which it began. The new cell is 0.5% smaller, and its gap on the k-mesh is 0.26 eV. Part of any difference from a crystal whose values are in another functional is then the functional's.", "The longitudinal e is largest in size along (x, y, z) = (0.65, 0.00, 0.76), at −0.12 C/m². Of that, −0.10 comes from the electrons with the atoms held, and −0.02 from the atoms' shifts.", "A plate's most nearly longitudinal thickness vibration has a coupling k² of under 0.1%, however the plate is cut. A shear thickness vibration's k² is up to 0.4%, with the normal along a. Its motion is along (x, y, z) = (0.00, 0.00, 1.00), with an e of 0.26 C/m² in size and a stiffness at zero field of 85.1 GPa. The static permittivity along that normal is 24.0.", "In a film that its substrate holds in the plane, the transverse coefficient e₃₁,f, which is the charge on its faces for a stretch in the plane, is up to 0.35 C/m² in size, with the film's normal along c. With that normal, e₃₁,f is +0.35 C/m² for a stretch along (x, y, z) = (1.00, 0.00, 0.00), against +0.12 for one across that. Of the +0.35, +0.12 comes from the electrons with the atoms held, and +0.23 from the atoms' shifts, to which the vibration at 529 cm⁻¹ (83% O and 15% V, by kinetic energy) gives +0.20. The harvesting figure e₃₁,f²/ε is up to 0.50 GPa, with the normal along c, where the film's relative permittivity is 26.9.", "In size, the largest longitudinal d is 1.4 pC/N, along c. The largest voltage coefficient g of a plate with electrodes on its faces, which is d over the free crystal's permittivity, both along its normal, is 6.0 mV m/N, along c. The largest shear coefficient of any cut is 3.1 pC/N in size, with the field along a, and the shear in a plane that contains the field. The hydrostatic coefficient, which is the polarisation that an equal pressure on all sides gives, is 0.3 pC/N in size. For a field along the polar axis, in whichever sense gives the larger result, the least of the three principal strain coefficients is −1.2 pC/N.", "The remaining notes are on the crystal's structure and ground state.", "Another structure of this formula, one from the Materials Project in space group Pmn2_1 too but with its atoms arranged differently, lies 15 meV per atom below the crystal."]}, "run_times": {"this_property": ["PBEsol+U single point, 5 runs (18 atoms, spin-polarised): from 20 s (24 k-points, light settings) to 71 s (192 k-points) on 4 vCPUs (Intel Xeon), summing to 2.8 min.", "PBEsol+U search for the lowest filling of the orbitals, 2 runs (18 atoms, 18 k-points, spin-polarised, light settings): 28 s to 7.5 min each on 4 vCPUs (Intel Xeon).", "PBEsol+U relaxation, 2 runs (18 atoms, spin-polarised): 19 s (192 k-points, 2 steps) and 23 s (112 k-points, 9 steps) on 16 vCPUs.", "PBEsol+U single point with band energies, 3 runs (18 atoms, 192 k-points, spin-polarised): from 17 s (bands at 151 k-points) to 58 s (bands at 27 k-points) on 16 vCPUs, summing to 1.9 min.", "PBEsol+U DFPT Γ-point phonons, permittivity and Born charges with their ground state (18 atoms, 192 k-points, further k-points of its own for the field's response, spin-polarised): 3.6 min on 16 vCPUs (AMD EPYC).", "PBEsol+U single point with Berry-phase polarisation, 7 runs (18 atoms, 600 k-points, spin-polarised): 27 s to 2.4 min each on 16 vCPUs, summing to 9.4 min.", "Together these used 4.9 vCPU-hours."]}}